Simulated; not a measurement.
{"formula": "Ba2ScAsO6", "space_group": "Fm-3m", "property": "effective masses", "method": {"name": "r²SCAN without spin–orbit coupling or phonons, as the bare bands' conductivity masses, averaged over each edge's carriers at 300 K", "program": "The DFT code and BoltzTraP2 26.3.1", "known_error": "In our tests against HSE06 with spin–orbit coupling, r²SCAN's mean masses were 8% off for the electrons of 12 semiconductors and 13% off for the holes of nine, which were mostly too light."}, "notes": ["The distance to the next band is the least at one k-point, among the states within 0.1 eV of the edge.", "The remaining notes are on the crystal's structure and ground state.", "The gap in r²SCAN is typically 20 to 30% too narrow, by our tests."], "structure": {"cell": {"a": 8.005}, "sites": [["Ba", "8c", 0.25, 0.25, 0.25], ["Sc", "4a", 0, 0, 0], ["As", "4b", 0.5, 0.5, 0.5], ["O", "24e", 0.2661, 0, 0]], "relaxed_in": "r²SCAN", "starting_structure": "a calculated one from the Open Quantum Materials Database"}, "values": {"electron_mass_mₑ": 0.58, "electron_density_of_states_mass_mₑ": 1.2, "effective_density_of_conduction_states_at_300_K_per_cm3": 3.3e+19, "conduction_bottom_at": "X", "distance_to_the_next_conduction_band_eV": 1.2, "hole_mass_mₑ": 2.1, "hole_density_of_states_mass_mₑ": 7.0, "effective_density_of_valence_states_at_300_K_per_cm3": 4.7e+20, "valence_top_at": "Γ", "distance_to_the_next_valence_band_eV": 0.0}, "ground_state": {"method": "r²SCAN", "program": "dft", "energy_above_hull_meV_per_atom": 78, "magnetic_order": "none"}, "notes_on_the_results": {"notes": ["Three bands meet at the valence top, to within 5 meV."]}, "run_times": {"this_property": ["r²SCAN single point with band energies, 2 runs (10 atoms, 4×4×4 k-mesh): 6 s (bands at 22 k-points) and 14 s (bands at 129 k-points) on 4 vCPUs (AMD EPYC).", "r²SCAN single point with band energies, 3 runs (10 atoms, 4×4×4 k-mesh): from 7 s (bands at 251 k-points) to 11 s (bands at 320 k-points) on 16 vCPUs, summing to 25 s.", "BoltzTraP2, band interpolation and Boltzmann transport (10 atoms, 7 bands, 370 irreducible k-points): 10 s on 4 vCPUs (AMD EPYC).", "Together these used 8.7 vCPU-minutes."]}}